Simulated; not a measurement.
{"formula": "Co6Al19", "space_group": "C2/m", "property": "electric field gradients and quadrupole couplings", "method": {"name": "r²SCAN", "program": "dft", "known_error": "In our tests on 74 crystals, 83 quadrupole couplings of various elements lay typically 10% from the measured ones, and within 25% four times in five, though small ones can be far off."}, "notes": ["The gradients are for atoms at rest. Vzz is the tensor's principal value of largest size. A coupling is the size of eQVzz/h, for the isotope's tabulated quadrupole moment Q (Stone, IAEA, INDC(NDS)-0833, 2021). A site's number counts its element's sites in the structure's order.", "The remaining notes are on the crystal's structure and ground state.", "r²SCAN puts the magnetic metals Cr, Fe and Co too low in energy beside many of their compounds, so one that has been made can seem unstable, most of all where that element is among its competing phases."], "caution": "Some of these results are doubtful; see the notes after them.", "structure": {"cell": {"a": 15.042, "b": 8.053, "c": 12.328, "beta": 108.42}, "sites": [["Co", "4i", 0.081, 0, 0.3804], ["Co", "4i", 0.091, 0, 0.9842], ["Co", "4i", 0.3919, 0, 0.6319], ["Co", "4i", 0.4002, 0, 0.9836], ["Co", "8j", 0.1749, 0.224, 0.7198], ["Al", "4g", 0, 0.2493, 0], ["Al", "4i", 0.0666, 0, 0.1733], ["Al", "4i", 0.0778, 0, 0.5797], ["Al", "4i", 0.0895, 0, 0.7847], ["Al", "4i", 0.2337, 0, 0.5215], ["Al", "4i", 0.2431, 0, 0.9733], ["Al", "4i", 0.2888, 0, 0.7633], ["Al", "4i", 0.3215, 0, 0.2728], ["Al", "4i", 0.4733, 0, 0.8315], ["Al", "8j", 0.0074, 0.2784, 0.6688], ["Al", "8j", 0.1295, 0.2847, 0.8907], ["Al", "8j", 0.1291, 0.3039, 0.523], ["Al", "8j", 0.1781, 0.2235, 0.3361], ["Al", "8j", 0.1852, 0.2221, 0.1136]], "relaxed_in": "r²SCAN", "starting_structure": "a calculated one from the Materials Project"}, "values": {"sites": {"Co1": {"Vzz_1e21_V_per_m2": 2.07, "asymmetry": 0.71, "isotope": "59Co", "quadrupole_coupling_size_MHz": 21.0, "highest_NQR_line_MHz": 4.26}, "Co2": {"Vzz_1e21_V_per_m2": -1.49, "asymmetry": 0.49, "isotope": "59Co", "quadrupole_coupling_size_MHz": 15.1, "highest_NQR_line_MHz": 3.15}, "Co3": {"Vzz_1e21_V_per_m2": 1.49, "asymmetry": 0.63, "isotope": "59Co", "quadrupole_coupling_size_MHz": 15.2, "highest_NQR_line_MHz": 3.11}, "Co4": {"Vzz_1e21_V_per_m2": 1.41, "asymmetry": 0.93, "isotope": "59Co", "quadrupole_coupling_size_MHz": 14.3, "highest_NQR_line_MHz": 2.78}, "Co5": {"Vzz_1e21_V_per_m2": 1.27, "asymmetry": 0.94, "isotope": "59Co", "quadrupole_coupling_size_MHz": 12.9, "highest_NQR_line_MHz": 2.51}, "Al1": {"Vzz_1e21_V_per_m2": 3.83, "asymmetry": 0.72, "Vzz_axis": "at 85° to its shortest bond (to Co)", "isotope": "27Al", "quadrupole_coupling_size_MHz": 13.6, "highest_NQR_line_MHz": 3.76}, "Al2": {"Vzz_1e21_V_per_m2": -2.68, "asymmetry": 0.8, "Vzz_axis": "towards a neighbouring Co", "isotope": "27Al", "quadrupole_coupling_size_MHz": 9.51, "highest_NQR_line_MHz": 2.6}, "Al3": {"Vzz_1e21_V_per_m2": -1.58, "asymmetry": 0.96, "Vzz_axis": "along c (along its bonds to Al and Co)", "isotope": "27Al", "quadrupole_coupling_size_MHz": 5.61, "highest_NQR_line_MHz": 1.49}, "Al4": {"Vzz_1e21_V_per_m2": -1.65, "asymmetry": 0.71, "Vzz_axis": "at 15° to its shortest bond (to Co)", "isotope": "27Al", "quadrupole_coupling_size_MHz": 5.85, "highest_NQR_line_MHz": 1.62}, "Al5": {"Vzz_1e21_V_per_m2": -5.22, "asymmetry": 0.37, "Vzz_axis": "towards a neighbouring Co", "isotope": "27Al", "quadrupole_coupling_size_MHz": 18.5, "highest_NQR_line_MHz": 5.41}, "Al6": {"Vzz_1e21_V_per_m2": -5.23, "asymmetry": 0.39, "Vzz_axis": "along a (towards a neighbouring Co)", "isotope": "27Al", "quadrupole_coupling_size_MHz": 18.6, "highest_NQR_line_MHz": 5.41}, "Al7": {"Vzz_1e21_V_per_m2": 1.33, "asymmetry": 0.39, "Vzz_axis": "at 75° to its shortest bond (to Co)", "isotope": "27Al", "quadrupole_coupling_size_MHz": 4.72, "highest_NQR_line_MHz": 1.38}, "Al8": {"Vzz_1e21_V_per_m2": -7.05, "asymmetry": 0.15, "Vzz_axis": "along b (towards a neighbouring Co)", "isotope": "27Al", "quadrupole_coupling_size_MHz": 25.0, "highest_NQR_line_MHz": 7.47}, "Al9": {"Vzz_1e21_V_per_m2": -3.6, "asymmetry": 0.75, "Vzz_axis": "towards a neighbouring Co", "isotope": "27Al", "quadrupole_coupling_size_MHz": 12.7, "highest_NQR_line_MHz": 3.52}, "Al10": {"Vzz_1e21_V_per_m2": -3.15, "asymmetry": 0.96, "Vzz_axis": "at 19° to its shortest bond (to Co)", "isotope": "27Al", "quadrupole_coupling_size_MHz": 11.2, "highest_NQR_line_MHz": 2.97}, "Al11": {"Vzz_1e21_V_per_m2": -2.76, "asymmetry": 0.23, "Vzz_axis": "at 16° to its shortest bond (to Co)", "isotope": "27Al", "quadrupole_coupling_size_MHz": 9.8, "highest_NQR_line_MHz": 2.91}, "Al12": {"Vzz_1e21_V_per_m2": -4.36, "asymmetry": 0.28, "Vzz_axis": "towards a neighbouring Co", "isotope": "27Al", "quadrupole_coupling_size_MHz": 15.5, "highest_NQR_line_MHz": 4.57}, "Al13": {"Vzz_1e21_V_per_m2": 2.21, "asymmetry": 0.82, "Vzz_axis": "at 88° to its shortest bond (to Co)", "isotope": "27Al", "quadrupole_coupling_size_MHz": 7.85, "highest_NQR_line_MHz": 2.14}, "Al14": {"Vzz_1e21_V_per_m2": -2.28, "asymmetry": 0.28, "Vzz_axis": "at 15° to its shortest bond (to Co)", "isotope": "27Al", "quadrupole_coupling_size_MHz": 8.08, "highest_NQR_line_MHz": 2.39}}}, "ground_state": {"method": "r²SCAN", "program": "dft", "energy_above_hull_meV_per_atom": 9, "magnetic_order": "none"}, "notes_on_the_results": {"notes": ["By Löwdin's projections, Al5's p orbital along the axis of Vzz holds 0.86 electrons, and the two across it 0.62 each on average; Al6's p orbital along the axis of Vzz holds 0.83 electrons, and the two across it 0.62 each on average; Al8's p orbital along the axis of Vzz holds 0.82 electrons, and the two across it 0.53 each on average. These counts move charge from anions to cations, so they compare only between sites with like neighbours, and to about 0.03 electron. In our tests such counts followed large changes of a gradient, but not always those of about 10%.", "At Co1, Co2, Co3, Co4 and Co5, a coarser mesh of k-points may change the gradient by up to a quarter, or by 0.04 × 10²¹ V/m² where it is small.", "Where the asymmetry is near 1, Vzz's sign and axis say little."]}, "run_times": {"this_property": ["r²SCAN single point with electric field gradients, 2 runs (50 atoms): 42 s (75 k-points) and 81 s (192 k-points) on 16 vCPUs (AMD EPYC).", "r²SCAN single point (50 atoms, 144 k-points): 93 s on 16 vCPUs (AMD EPYC).", "Together these used 58 vCPU-minutes."]}}